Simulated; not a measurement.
{"formula": "KNb5O13", "space_group": "Pbcm", "property": "spin–orbit splittings at the band edges", "method": {"name": "r²SCAN with spin–orbit coupling", "program": "dft", "known_error": "In our tests on 11 semiconductors with no atom heavier than tellurium, r²SCAN's split-off energies were typically 5% under the measured ones (in Carrier and Wei, arXiv:cond-mat/0403409), while its gaps are usually too narrow, and its spin splittings have had only one test against measurement (Sakano et al., arXiv:1205.3005)."}, "notes": ["The bands, and so the gap, were made self-consistent with spin–orbit coupling, with no atom moved.", "The crystal has an inversion, which with time reversal keeps every level twofold, so no band's spins are split.", "Coordinates of k are in the reciprocal axes of the conventional cell.", "The remaining notes are on the crystal's structure and ground state.", "The gap in r²SCAN is typically 20 to 30% too narrow, by our tests."], "structure": {"cell": {"a": 5.693, "b": 10.778, "c": 16.814}, "sites": [["K", "4d", 0.2106, 0.1744, 0.25], ["Nb", "4c", 0.324, 0.25, 0], ["Nb", "8e", 0.1671, 0.5653, 0.0766], ["Nb", "8e", 0.3411, 0.6325, 0.6369], ["O", "4d", 0.368, 0.8455, 0.25], ["O", "8e", 0.091, 0.5168, 0.6363], ["O", "8e", 0.1284, 0.7181, 0.1268], ["O", "8e", 0.1286, 0.107, 0.504], ["O", "8e", 0.3571, 0.6232, 0.5125], ["O", "8e", 0.406, 0.2474, 0.11], ["O", "8e", 0.4076, 0.0047, 0.6364]], "relaxed_in": "r²SCAN", "starting_structure": "a measured one from the Crystallography Open Database"}, "values": {"r²SCAN_gap_without_the_coupling_eV": 2.98, "r²SCAN_gap_with_the_coupling_eV": 2.98, "valence_top_at": "Γ", "conduction_bottom_at": "near k = (0, 0.42, 0)", "valence_spin_splitting_meV": 0, "valence_spin_splitting_coefficient_α_eV_Å": 0, "conduction_spin_splitting_meV": 0, "conduction_spin_splitting_coefficient_α_eV_Å": 0}, "ground_state": {"method": "r²SCAN", "program": "dft", "energy_above_hull_meV_per_atom": 0, "magnetic_order": "none"}, "notes_on_the_results": {"notes": ["Without the coupling, neither edge is a threefold level that lies clear of the other bands, so no split-off energy is given."]}, "run_times": {"this_property": ["r²SCAN+SOC single point with band energies (76 atoms, 12 k-points, with a search for the band edges over many further k-points): 63 s on 16 vCPUs (AMD EPYC)."]}}